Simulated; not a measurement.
{"formula": "Zr6Sn2C", "space_group": "Fm-3m", "property": "plasma frequency and Fermi velocity", "method": {"name": "r²SCAN", "program": "The DFT code and BoltzTraP2 26.3.1", "known_error": "In our tests on 28 metals, its plasma frequencies missed the measured ones by 13% in the median and were mostly too high, most of all in the magnets Fe and FeSn, at 1.7 and 2.6 times the measured."}, "notes": ["BoltzTraP2 interpolated the bands from 286 irreducible k-points. The sums over the Fermi surface are at 300 K, without spin–orbit coupling. The plasma frequency is Drude's, unscreened. All electrons are taken to have one mean free path λ, which isn't calculated. Correlations that make electrons heavier are left out."], "values": {"plasma_frequency_eV": 1.47, "rms_fermi_velocity_1e5_m_per_s": 2.49, "resistivity_times_mean_free_path_1e-16_ohm_m2": 63.8}, "structure": {"cell": {"a": 9.037}, "sites": [["Zr", "24e", 0.2535, 0, 0], ["Sn", "8c", 0.25, 0.25, 0.25], ["C", "4a", 0, 0, 0]], "relaxed_in": "r²SCAN", "starting_structure": "a calculated one from the Alexandria database"}, "ground_state": {"method": "r²SCAN", "program": "dft", "energy_above_hull_meV_per_atom": 95, "magnetic_order": "none"}, "notes_on_the_results": {"notes": ["On their own k-mesh, these sums have 0.27 states per eV and atom at the Fermi level."]}, "run_times": {"this_property": ["r²SCAN single point with band energies, 3 runs (9 atoms, 6×6×6 k-mesh): from 7 s (bands at 22 k-points) to 16 s (bands at 120 k-points) on 4 vCPUs, summing to 34 s.", "r²SCAN single point with band energies, 4 runs (9 atoms, 6×6×6 k-mesh): from 9 s (bands at 286 k-points) to 27 s (bands at 320 k-points) on 16 vCPUs (AMD EPYC), summing to 73 s.", "BoltzTraP2, band interpolation and Boltzmann transport, 4 runs (9 atoms, 7 bands): from 5 s (22 irreducible k-points) to 6 s (286 irreducible k-points) on 4 vCPUs (Intel Xeon), summing to 22 s.", "Together these used 23 vCPU-minutes."]}}